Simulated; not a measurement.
{"formula": "GdPS4", "space_group": "I4_1/acd", "property": "a calculation that gave no result", "of": {"calculation": "magnetocrystalline anisotropy", "settings": {"functional": "r2SCAN", "self-consistent": true}}, "method": {"name": "magnetocrystalline anisotropy, for the crystal as relaxed in r²SCAN", "program": "dft"}, "notes": ["The remaining notes are on the crystal's structure and ground state.", "The gap in r²SCAN is typically 20 to 30% too narrow, by our tests.", "r²SCAN can choose the wrong magnetic order, or give one to a crystal that really has none."], "caution": "The crystal's structure or ground state is in some doubt; see the notes after the results.", "structure": {"origin_choice": 2, "cell": {"a": 10.809, "c": 19.174}, "sites": [["Gd", "8a", 0, 0.25, 0.375], ["Gd", "8b", 0, 0.25, 0.125], ["P", "16e", 0.0375, 0, 0.25], ["S", "32g", 0.0664, 0.0035, 0.8385], ["S", "32g", 0.0896, 0.1133, 0.0029]], "relaxed_in": "r²SCAN", "starting_structure": "a measured one from the Crystallography Open Database"}, "ground_state": {"method": "r²SCAN", "program": "dft", "energy_above_hull_meV_per_atom": 0, "magnetic_order": "antiferromagnetic", "kind_of_order_is_decided_in_this_method": false}, "notes_on_the_results": {"notes": ["The anisotropy is not settled, since the spins' response to spin–orbit coupling comes out unstable. An unstable response may be the method's fault, or the calculated collinear order may be no minimum.", "The remaining notes are on the crystal's structure and ground state.", "Learned potentials relaxed some other structures of this formula and put them higher, and DFT didn't calculate them, so one may still be lower.", "The magnetic order is undecided, since the lowest states are too close to rank with confidence.", "The gap depends on the order: in r²SCAN and on the same k-points, another state, with a net moment of 1.8 μB per formula unit, has a gap that is 0.06 eV narrower."]}, "run_times": {"this_calculation": ["r²SCAN single point with force-theorem magnetic anisotropy, stopped by an error, 3 runs (48 atoms, 16 k-points, spin-polarised): 7.0 to 11 min each on 16 vCPUs, summing to 28 min."]}}